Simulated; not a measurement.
{"formula": "AuAlS2", "space_group": "Pccm", "property": "one free layer's structure and bands, and the energy to peel it off the crystal", "method": {"name": "r²SCAN+rVV10, with HSE06 for the gap that is marked so", "program": "dft", "known_error": "In our tests its exfoliation energies lay within the wide scatter of measurements for three crystals and 35% under the one measurement for a fourth, the gaps of 11 monolayers were on average a fifth narrower than tunnelling spectra give on a substrate (which itself narrows them), and the ionisation energies of three dichalcogenides were within 0.15 eV of the usual values on a substrate, so that with the narrow gaps their affinities came out 0.4 to 0.6 eV too large, while wide-gap BN's ionisation energy was 1.5 eV too small. Those tests were all without HSE06."}, "notes": ["Energies are for each Å² that the layer has in the crystal.", "X lies along the layer's a, and Y along its b.", "The layer's other figures leave out spin–orbit coupling.", "The shortest contact between the crystal's layers is S–S.", "The layer was relaxed with about 14 Å of vacuum between its images, keeping its symmetry, and wasn't tested for distortions or unstable vibrations. Its cell is converged to about 0.3% by its stress, with any steps made between relaxations in fixed cells.", "The space group and the ground state are the bulk crystal's, as are the sizes of the errors in the later notes, though their warnings about the method hold for the layer too.", "The remaining notes are on the crystal's structure and ground state.", "The gap in r²SCAN+rVV10 is typically 20 to 30% too narrow, by our tests.", "With spin–orbit coupling a gap in r²SCAN+rVV10 is usually too narrow, so it needn't be nearer the real one than the gap without."], "caution": "Some of these results are doubtful; see the notes after them.", "values": {"exfoliation_energy_meV_per_Å2": 17.7, "exfoliation_energy_meV_per_atom": 86, "exfoliation_energy_from_a_better_stacking_meV_per_Å2": 20.7, "layer_band_gap_eV": 2.37, "layer_gap_is_direct": null, "layer_least_direct_gap_eV": 2.44, "layer_least_direct_gap_at": "Γ", "layer_band_gap_hse06_eV": 2.87, "layer_band_gap_with_spin_orbit_eV": 2.18, "layer_ionisation_energy_eV": 5.33, "layer_electron_affinity_eV": 2.96, "layer_magnetic_order": "none", "layer_thickness_between_outermost_nuclei_Å": 2.55, "layer_strain_when_freed_percent": {"least": -4.1, "greatest": -0.6}, "layer_spacing_in_the_crystal_Å": 4.53, "shortest_contact_between_layers_Å": 3.31}, "structure": {"free_layer": {"layer_group_in_its_standard_setting": "pmaa", "cell": {"a": 5.958, "b": 6.236, "gamma": 90.0}, "columns": ["element", "x", "y", "height_Å"], "atoms": [["Au", 0.0, 0.0, 0.0], ["Au", 0.5, 0.0, 0.0], ["Al", 0.25, 0.5, 0.0], ["Al", 0.75, 0.5, 0.0], ["S", 0.0, 0.6869, -1.274], ["S", 0.5, 0.3131, -1.274], ["S", 0.0, 0.3131, 1.274], ["S", 0.5, 0.6869, 1.274]], "relaxed_in": "r²SCAN+rVV10"}, "bulk_crystal": {"cell": {"a": 4.531, "b": 6.5, "c": 5.992}, "sites": [["Au", "2a", 0, 0, 0], ["Al", "2g", 0, 0.5, 0.25], ["S", "4q", 0.2613, 0.3074, 0]], "relaxed_in": "r²SCAN+rVV10", "starting_structure": "a calculated one from the Alexandria database"}}, "ground_state": {"method": "r²SCAN+rVV10", "program": "dft", "energy_above_hull_meV_per_atom": 65, "magnetic_order": "none"}, "notes_on_the_results": {"notes": ["By an estimate from runs of rigid layers, the crystal would gain 2.9 meV/Å² by sliding its layers to another stacking.", "The layer's gap comes out indirect, with its valence top at Γ and its conduction bottom at a point 0.4 of the way from Γ to Y, but by under 0.1 eV, too little for the method to settle.", "In HSE06, by the DFT code, at the same positions and without spin–orbit coupling, the layer's gap is 2.87 eV, direct or nearly so. The crystal's gap in HSE06 is 2.07 eV.", "In the DFT code's r²SCAN+rVV10, the layer's gap is 2.18 eV with spin–orbit coupling and 2.37 eV without.", "The remaining notes are on the crystal's structure and ground state.", "The crystal's relaxation moved far from the starting structure.", "The crystal lies 65 meV per atom above another structure of this formula, one from OQMD in space group R-3m."]}, "run_times": {"this_property": ["r²SCAN+rVV10 single point, 9 runs (8 atoms): from 7 s (96 k-points) to 12 s (12 k-points, cell with vacuum) on 4 vCPUs (AMD EPYC), summing to 86 s.", "r²SCAN+rVV10 relaxation in a fixed cell, 6 runs (8 atoms, 16 k-points, cell with vacuum): from 16 s (4 steps) to 22 s (5 steps) on 4 vCPUs (AMD EPYC), summing to 1.8 min.", "r²SCAN+rVV10 single point with band energies, 2 runs (8 atoms, 16 k-points, bands at 49 k-points, cell with vacuum): 8 to 11 s each on 16 vCPUs (AMD EPYC).", "r²SCAN+rVV10 single point with band energies, 2 runs (8 atoms, 16 k-points, bands at 15 k-points, cell with vacuum): 13 to 16 s each on 4 vCPUs (AMD EPYC).", "HSE06 single point with band energies (8 atoms, 18 k-points, bands at 1 k-point): 20 s on 32 vCPUs (AMD EPYC).", "HSE06 single point with band energies (8 atoms, 54 k-points, bands at 3 k-points): 7 s on 16 vCPUs (AMD EPYC).", "r²SCAN+rVV10+SOC single point with band energies, 2 runs (8 atoms, 12 k-points, cell with vacuum): 7 s (bands at 12 k-points) and 15 s (with a search for the band edges over many further k-points) on 16 vCPUs (AMD EPYC).", "Together these used 38 vCPU-minutes."]}}